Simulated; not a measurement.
{"formula": "K8PuO6", "space_group": "R-3", "property": "one free layer's structure and bands, and the energy to peel it off the crystal", "method": {"name": "r²SCAN+rVV10", "program": "dft", "known_error": "Layers with moments or a Hubbard U are all but untested against measurement, and in our tests of r²SCAN+rVV10 on others its exfoliation energies lay within the wide scatter of measurements for three crystals and 35% under the one measurement for a fourth, and of gapless layers only graphene has been compared, whose work function it put 0.3 eV too low."}, "notes": ["The layer's values leave out spin–orbit coupling.", "The free layer keeps the order of spins that it has within the crystal, and no other was tried.", "Without a Hubbard U, r²SCAN can turn an insulating oxide or halide with moments into a metal, so the real layer may have a gap.", "With f moments and little or no gap, the free layer can settle with other f orbitals filled than the crystal has, which isn't checked directly, and which probably made an exfoliation energy about 75% too large in one test.", "The crystal's spins or orbitals distort it. The bulk structure given here averages that out, but the layer keeps it, and its strain and contacts are counted from the distorted crystal.", "The layer was relaxed with about 14 Å of vacuum between its images, keeping its symmetry, and wasn't tested for distortions or unstable vibrations. Its cell is converged to about 0.3% by its stress, with any steps made between relaxations in fixed cells.", "The space group and the ground state are the bulk crystal's, as are the sizes of the errors in the later notes, though their warnings about the method hold for the layer too.", "The remaining notes are on the crystal's structure and ground state.", "A partly filled 5f shell has several states in r²SCAN, and a calculation can end in one that is up to 0.1 eV per atom above the lowest, with another gap and another ranking of the magnetic orders.", "r²SCAN+rVV10 can give a metal moments that are too large, or that the real one lacks, and can choose the wrong order."], "caution": "Some of these results are doubtful; see the notes after them.", "structure": {"free_layer": {"layer_group_in_its_standard_setting": "p-31m", "cell": {"a": 6.553, "b": 6.553, "gamma": 120.0}, "columns": ["element", "x", "y", "height_Å", "moment_within_its_sphere_μB"], "atoms": [["K", 0.0, 0.6387, -2.631, 0.01], ["K", 0.3613, 0.3613, -2.631, 0.01], ["K", 0.6387, 0.0, -2.631, 0.01], ["K", 0.3333, 0.6667, 0.0, 0.0], ["K", 0.6667, 0.3333, 0.0, 0.0], ["K", 0.0, 0.3613, 2.631, 0.01], ["K", 0.3613, 0.0, 2.631, 0.01], ["K", 0.6387, 0.6387, 2.631, 0.01], ["Pu", 0.0, 0.0, 0.0, 2.94], ["O", 0.0, 0.2687, -1.292, -0.08], ["O", 0.2687, 0.0, -1.292, -0.08], ["O", 0.7313, 0.7313, -1.292, -0.08], ["O", 0.0, 0.7313, 1.292, -0.08], ["O", 0.2687, 0.2687, 1.292, -0.08], ["O", 0.7313, 0.0, 1.292, -0.08]], "relaxed_in": "r²SCAN+rVV10"}, "bulk_crystal": {"cell": {"a": 6.501, "c": 30.05}, "sites": [["K", "6c", 0, 0, 0.3334], ["K", "18f", -0.0003, 0.3526, 0.9082], ["Pu", "3a", 0, 0, 0], ["O", "18f", 0.0002, 0.7383, 0.9587]], "relaxed_in": "r²SCAN+rVV10", "starting_structure": "a guess, made by putting other elements into another crystal's structure, and relaxing or resizing it with learned potentials"}}, "values": {"exfoliation_energy_meV_per_Å2": 28.4, "exfoliation_energy_meV_per_atom": 69, "layer_band_gap_eV": 0.0, "layer_gap_of_one_spin_eV": 2.02, "layer_work_function_eV": 2.53, "layer_magnetic_order": "ferromagnetic", "layer_net_moment_μB_per_formula_unit": 4.0, "layer_thickness_between_outermost_nuclei_Å": 5.26, "layer_strain_when_freed_percent": 0.8, "layer_spacing_in_the_crystal_Å": 10.02, "shortest_contact_between_layers_Å": 4.94}, "ground_state": {"method": "r²SCAN+rVV10", "program": "dft", "energy_above_hull_meV_per_atom": 18, "magnetic_order": "ferromagnetic", "kind_of_order_is_decided_in_this_method": false}, "notes_on_the_results": {"notes": ["The layer's bands touch or nearly do, so in this method any gap is under 0.05 eV.", "Those are one spin's bands, and the other spin has a gap.", "The shortest contact between the crystal's layers is K–K, which may be partly a chemical bond, unlike those in the van der Waals crystals of our tests.", "The remaining notes are on the crystal's structure and ground state.", "The ground state's moments on plutonium are the spins alone, without the orbital moments that spin–orbit coupling brings. The real moments on plutonium, and their order, may be quite different, or they may vanish.", "The magnetic order is undecided, since the lowest states are too close to rank with confidence.", "A distortion to a lower symmetry strains the crystal by up to 0.3% and shifts atoms by up to 0.01 Å, which is averaged out in the structure that is given.", "r²SCAN puts the filled 5f levels of plutonium too high and the empty ones too low, which can close a gap, and then makes its magnetic order unreliable. Such salts are usually insulators, so the real crystal may well have a gap.", "Spin–orbit coupling takes the ground state's density of states at the Fermi level from 0.10 to 0.00 per eV per atom.", "The moments vanish in a run with spin–orbit coupling, so the magnetic order that is given may exist only without it."]}, "run_times": {"this_property": ["r²SCAN+rVV10 single point, 6 runs (15 atoms, spin-polarised): from 2.4 min to 16 min (both of those: 81 k-points, cell with vacuum) on 16 vCPUs (Intel Xeon), summing to 52 min.", "r²SCAN+rVV10 single point (15 atoms, 567 k-points, spin-polarised): 13 min on 32 vCPUs (Intel Xeon).", "r²SCAN+rVV10 relaxation in a fixed cell, 3 runs (15 atoms, 81 k-points, spin-polarised, cell with vacuum): from 3.7 min (6 steps) to 6.5 min (3 steps) on 16 vCPUs, summing to 14 min.", "r²SCAN+rVV10 single point with band energies, 2 runs (15 atoms, 81 k-points, spin-polarised, cell with vacuum): 3.0 min (bands at 54 k-points) and 3.2 min (bands at 12 k-points) on 16 vCPUs (Intel Xeon).", "Together these used 26 vCPU-hours."]}}